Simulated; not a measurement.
{"formula": "Rb3NaPa2Te6", "space_group": "C2/m", "property": "effective masses", "method": {"name": "r²SCAN+rVV10 without spin–orbit coupling or phonons, as the bare bands' conductivity masses, averaged over each edge's carriers at 300 K", "program": "The DFT code and BoltzTraP2 26.3.1"}, "notes": ["A carrier's mass is the harmonic mean over directions.", "The distance to the next band is the least at one k-point, among the states within 0.1 eV of the edge.", "The moments are held in their order, which a real crystal may have lost at 300 K. Another order, even of nearly the same energy, can halve or double a heavy mass.", "Values are capped at 50 mₑ. A heavier mass is only rough, and the interpolation's noise can make it far too light.", "In reality an actinide's 5f bands are much changed by spin–orbit coupling and by correlation, which are left out, so the figures for any edge that is made of them are only a rough guide.", "Coordinates of k are in the reciprocal axes of the conventional cell.", "The remaining notes are on the crystal's structure and ground state.", "Few compounds of Pa have been made, so a missing competing phase is likelier than usual.", "A partly filled 5f shell has several states in r²SCAN, and a calculation can end in one that is up to 0.1 eV per atom above the lowest, with another gap and another ranking of the magnetic orders.", "With moments on an open 5f shell, the gap in r²SCAN+rVV10 was typically one to two thirds of HSE06's in our tests, both without spin–orbit coupling, which may narrow them.", "With spin–orbit coupling a gap in r²SCAN+rVV10 is usually too narrow, so it needn't be nearer the real one than the gap without.", "r²SCAN+rVV10 can choose the wrong magnetic order, or give one to a crystal that really has none."], "caution": "Some of these results are doubtful; see the notes after them.", "values": {"electron_mass_mₑ": 19, "electron_masses_by_direction_mₑ": {"along a": 15, "normal to the ab plane": 21, "along b": 22}, "electron_density_of_states_mass_mₑ": 14, "effective_density_of_conduction_states_at_300_K_per_cm3": 1.3e+21, "conduction_bottom_at": "zone-boundary point k = (0.5, 0.5, −0.5)", "distance_to_the_next_conduction_band_of_its_spin_eV": 0.0, "hole_mass_mₑ": "over 50", "hole_masses_by_direction_mₑ": {"at 3° from c": "over 50", "along b": "over 50", "at 3° from the normal to the bc plane": "over 50"}, "hole_density_of_states_mass_mₑ": 28, "effective_density_of_valence_states_at_300_K_per_cm3": 3.7e+21, "valence_top_at": "zone-boundary point k = (0, 1, 0)", "distance_to_the_next_valence_band_of_its_spin_eV": 1.17}, "structure": {"cell": {"a": 7.978, "b": 13.813, "c": 8.782, "beta": 107.51}, "sites": [["Rb", "2a", 0, 0, 0], ["Rb", "4g", 0, 0.3415, 0], ["Na", "2d", 0, 0.5, 0.5], ["Pa", "4h", 0, 0.1676, 0.5], ["Te", "4i", 0.2173, 0, 0.7013], ["Te", "8j", 0.2445, 0.3243, 0.706]], "relaxed_in": "r²SCAN+rVV10", "starting_structure": "a calculated one from the Alexandria database"}, "ground_state": {"method": "r²SCAN+rVV10", "program": "dft", "energy_above_hull_meV_per_atom": 0, "magnetic_order": "antiferromagnetic"}, "notes_on_the_results": {"notes": ["The valence band comes within 0.02 eV of its top at the zone-boundary point k = (0.5, 0.5, −0.5) too.", "Holes, whose edge lies at the zone-boundary point k = (0, 1, 0): 2100 mₑ at 3° from c, 3100 along b and 3700 at 3° from the normal to the bc plane, with a harmonic mean of 2800. Their band comes within 0.02 eV of that edge at the zone-boundary point k = (0.5, 0.5, −0.5), where the gap counts as direct. Their density-of-states mass, with all bands and valleys, is 27.9 mₑ. At the edge's own wavevector, the next band of its spin lies 1.19 eV lower. Among the states within 0.1 eV of the edge, that vertical distance falls to about 1.17 eV.", "HSE06 puts the conduction bottom at zone-boundary point k = (0, 1, 0), so the electrons' masses may differ from these.", "The gap of these bands, 0.92 eV, is well under HSE06's, 2.53, so their edges may be other states than the real ones, or have other shapes.", "The remaining notes are on the crystal's structure and ground state.", "The ground state's moments on protactinium are the spins alone, without the orbital moments that spin–orbit coupling brings. The real moments on protactinium, and their order, may be quite different, or they may vanish."], "on_the_method": {"known_error": "We have no test on magnets or on bands as narrow as its electrons' and holes', whose masses depend strongly on the functional, and whose real carriers often hop as small polarons."}}, "run_times": {"this_property": ["r²SCAN+rVV10 single point with band energies, 4 runs (12 atoms, 100 k-points, spin-polarised): from 24 s (bands at 42 k-points) to 76 s (bands at 320 k-points) on 16 vCPUs (AMD EPYC), summing to 3.6 min.", "BoltzTraP2, band interpolation and Boltzmann transport (12 atoms, 10 bands, 193 irreducible k-points): 5 s on 4 vCPUs (AMD EPYC).", "Together these used 58 vCPU-minutes."]}}